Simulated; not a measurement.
{"formula": "TbFeO3", "space_group": "Pnma", "property": "the electronic and static permittivities, Born charges and optical vibrations at Γ", "method": {"name": "the dielectric response, starting from the crystal as relaxed in r²SCAN+U (U = 2.5 eV on Fe)", "program": "our DFT code", "run_in": "r²SCAN+U, with HSE06's ε∞", "as_run": ["Our DFT code calculated the vibrations at Γ and the Born charges in r²SCAN+U, from the forces and the Berry phases with atoms moved, for the relaxed crystal, in its magnetic order. Perturbation theory here doesn't take that functional with spin, so the electronic permittivity is HSE06's, on the same structure. In our tests HSE06's electronic permittivity was 5% below the measured one in MnO, and 7 to 25% below PBEsol+U's in four oxides."], "by_quantity": ["birefringence: HSE06, on the structure from r²SCAN+U, of the electrons alone, at long wavelengths; in size", "electronic permittivity: HSE06, on the structure from r²SCAN+U", "refractive index: HSE06, on the structure from r²SCAN+U, of the electrons alone, at long wavelengths"], "in_general": "Perturbation theory gives the electronic permittivity and, except in most magnets, the Born charges. Where it can't take the ground state's functional, another stands in. Harmonic vibrations give the ions' part. Against measurements, r²SCAN's electronic permittivity was typically 5% off (HSE06's 2%), at worst 31% high or 66% low, and the top frequency 3%. Across 120 crystals, r²SCAN's static permittivity was typically 4% off below 20, and 21% above. Our DFT code gives the electrons' response and force constants. A repeat uses VASP. Our own scripts take slopes where runs give only forces or Berry phases, impose symmetry and sum rules, find the modes, and apply Gonze and Lee's formulas.", "caveats": ["Our PAW files hold the 4f electrons of Tb in the core, as those of a trivalent ion, so its 4f moments and levels are left out unless a method treats that shell by name."]}, "notes": ["Our DFT code calculated the vibrations at Γ and the Born charges in r²SCAN+U, from the forces and the Berry phases with atoms moved, for the relaxed crystal, in its magnetic order. Perturbation theory here doesn't take that functional with spin, so the electronic permittivity is HSE06's, on the same structure. In our tests HSE06's electronic permittivity was 5% below the measured one in MnO, and 7 to 25% below PBEsol+U's in four oxides."], "structure": {"cell": {"a": 5.609, "b": 7.638, "c": 5.297}, "sites": [["Tb", "4c", 0.068, 0.25, 0.4812], ["Fe", "4a", 0, 0, 0], ["O", "4c", 0.462, 0.25, 0.6097], ["O", "8d", 0.1967, 0.5566, 0.6942]], "relaxed_in": "r²SCAN+U (U = 2.5 eV on Fe)", "starting_structure": "a measured one from the Crystallography Open Database"}, "values": {"electronic_permittivity": "5.0 (in HSE06, on the structure from r²SCAN+U)", "static_permittivity": 23.5, "refractive_index": "2.237 (in HSE06, on the structure from r²SCAN+U)", "birefringence": "0.049 (in HSE06, on the structure from r²SCAN+U)", "lowest_optical_vibration_at_Γ_in_cm⁻¹": "83 (in r²SCAN+U)", "highest_vibration_at_Γ_without_the_longitudinal_shift_in_cm⁻¹": "654 (in r²SCAN+U)", "highest_vibration_at_Γ_with_the_longitudinal_shift_in_cm⁻¹": 662}, "notes_on_the_results": {"notes": ["Electronic permittivity ε∞, with the ions held: 5.11 along a, 4.89 along b and 5.01 along c, with a mean of 5.00. Well below the gap and above the vibrations, the mean gives a refractive index of 2.237, and the birefringence is 0.049.", "Born charges in e, as means over directions: Tb +3.88, Fe +3.96, O1 −2.62 (principal values −3.18, −2.76 and −1.93), O2 −2.61 (principal values −3.33, −2.35 and −2.14).", "Static permittivity, with the ions free and the cell held: 22.2 along a, 23.8 along b and 24.4 along c, with a mean of 23.5. Of the 18.5 that the ions add to the mean, 2.86 comes from the vibration at 317 cm⁻¹ (kinetic energy 53% Fe and 45% O), 2.60 from that at 162 cm⁻¹ (47% O, 32% Tb and 22% Fe) and 2.43 from that at 257 cm⁻¹ (68% Fe and 29% O). The polar vibrations' mean frequency, weighted by what each adds and taken over inverse squares, is 234 cm⁻¹.", "Optical vibrations at Γ, without the longitudinal shift, run from 83 to 654 cm⁻¹, and number 57. The lowest one's kinetic energy is 82% Tb and 11% O, and the highest one's 100% O. With the field that a long polar wave brings, the highest frequency in any direction is 662 cm⁻¹, and that vibration's kinetic energy is 81% O and 15% Fe.", "For comparison, the crystal was relaxed again and calculated wholly in PBEsol, with a U of 3.5 eV on Fe. Its volume there is 1.1% smaller. That gives a mean electronic permittivity of 6.45 and a static one of 26.6, with the lowest vibration at 78 cm⁻¹."]}, "run_times": {"this_calculation": ["Our DFT code, r²SCAN+U finite-difference Γ-point phonons with their ground state (20 atoms, 72 k-points, spin-polarised): 7.8 min on 16 vCPUs (AMD EPYC).", "Our DFT code, r²SCAN+U single point with Berry-phase polarisation, 18 runs (20 atoms, 120 k-points, spin-polarised): 42 s to 3.5 min each on 16 vCPUs, summing to 33 min.", "Our DFT code, HSE06 single point (20 atoms, 24 k-points, spin-polarised): 1.7 min on 16 vCPUs (AMD EPYC).", "Our DFT code, HSE06 DFPT permittivity and Born charges with their ground state (20 atoms, 24 k-points, spin-polarised): 8.5 min on 32 vCPUs (Intel Xeon).", "Our DFT code, PBEsol+U single point (20 atoms, 36 k-points, spin-polarised): 15 s on 4 vCPUs (AMD EPYC).", "Our DFT code, PBEsol+U single point (20 atoms, 180 k-points, spin-polarised): 20 s on 16 vCPUs (AMD EPYC).", "Our DFT code, PBEsol+U relaxation (20 atoms, 36 k-points, spin-polarised, 6 steps): 28 s on 16 vCPUs (AMD EPYC).", "Our DFT code, PBEsol+U single point with band energies, 2 runs (20 atoms, 180 k-points, spin-polarised): 27 s (bands at 5 k-points) and 31 s (bands at 102 k-points) on 16 vCPUs (AMD EPYC).", "Our DFT code, PBEsol+U DFPT Γ-point phonons, permittivity and Born charges with their ground state (20 atoms, 72 k-points, 288-point k-mesh for the field's response in a reduced basis, spin-polarised): 33 min on 16 vCPUs (AMD EPYC).", "Together these used 25 vCPU-hours."]}}